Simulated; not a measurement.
{"formula": "K2Al2O(OH)6", "space_group": "Aea2", "property": "spin–orbit splittings at the band edges", "method": {"name": "r²SCAN with spin–orbit coupling", "program": "dft", "known_error": "In our tests on 11 semiconductors with no atom heavier than tellurium, r²SCAN's split-off energies were typically 5% under the measured ones (in Carrier and Wei, arXiv:cond-mat/0403409), while its gaps are usually too narrow, and its spin splittings have had only one test against measurement (Sakano et al., arXiv:1205.3005)."}, "notes": ["The bands, and so the gap, were made self-consistent with spin–orbit coupling, with no atom moved.", "The remaining notes are on the crystal's structure and ground state.", "The gap in r²SCAN is typically 20 to 30% too narrow, by our tests."], "structure": {"cell": {"a": 10.092, "b": 7.53, "c": 9.983}, "sites": [["K", "8b", 0.1988, 0.03, 0], ["Al", "8b", 0.0063, 0.2099, 0.263], ["O", "4a", 0, 0, 0.195], ["O", "8b", 0.0663, 0.2218, 0.429], ["O", "8b", 0.1207, 0.3338, 0.164], ["O", "8b", 0.147, 0.1769, 0.7569], ["H", "8b", 0.0086, 0.1816, 0.5002], ["H", "8b", 0.1278, 0.4578, 0.1938], ["H", "8b", 0.2257, 0.2407, 0.7262]], "relaxed_in": "r²SCAN", "starting_structure": "a calculated one from the Open Quantum Materials Database"}, "values": {"r²SCAN_gap_without_the_coupling_eV": 5.26, "r²SCAN_gap_with_the_coupling_eV": 5.26, "valence_top_at": "Γ", "conduction_bottom_at": "Γ", "valence_spin_splitting_meV": 0, "valence_spin_splitting_coefficient_α_eV_Å": "under 0.05", "conduction_spin_splitting_meV": 0, "conduction_spin_splitting_coefficient_α_eV_Å": "under 0.05"}, "ground_state": {"method": "r²SCAN", "program": "dft", "energy_above_hull_meV_per_atom": 0, "magnetic_order": "none"}, "notes_on_the_results": {"notes": ["Without the coupling, neither edge is a threefold level that lies clear of the other bands, so no split-off energy is given.", "Spins at the valence edge: the band's two branches lie within 1 meV of each other. Near Γ they have no splitting that is linear in k, or one with a coefficient under 0.05 eV Å.", "Spins at the conduction edge: the band's two branches lie within 1 meV of each other. Near Γ they have no splitting that is linear in k, or one with a coefficient under 0.05 eV Å."]}, "run_times": {"this_property": ["r²SCAN+SOC single point with band energies (34 atoms, 32 k-points, with a search for the band edges over many further k-points): 47 s on 16 vCPUs (AMD EPYC)."]}}